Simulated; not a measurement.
{"property": "XPS core-level shifts at a defect", "host": "bixbyite Y₂O₃", "formula": "Y2O3", "space_group": "Ia-3", "defect": "an interstitial O", "symbol": "O_i(+2)", "charge": 2, "series": ["Core-level shifts of the host's atoms around native defects in bixbyite Y₂O₃"], "method": "Every value is calculated by DFT, and not measured, in the plane-wave PAW program VASP 6.6.1. The cell has 160 sites, on a lattice from r²SCAN in our DFT code, with one mean-value k-point, a cutoff of 410 eV and the PAW files O and Y_sv. The start is the lowest state of this charge in an earlier search of many sites, shapes and spins, in r²SCAN and HSE06. Its relaxation is in the meta-GGA r²SCAN, as a closed shell. That state's bonds, charges and core levels are used to choose at most three atoms, within 5.5 Å of the defect. On that structure, r²SCAN, the screened hybrid HSE06 and the GGA PBEsol give each one's binding energy as the difference of two total energies (ΔSCF), without and with a whole core hole. Its electron leaves the cell, the valence electrons relax, and the atoms and the other core electrons are held. The hole has no spin, and there is no spin–orbit coupling. Such an energy holds a constant of the PAW file, so only its shift is given, from a reference in the same supercell. Our own code aligns each cell with the perfect one by its far atoms' core levels, and takes out the potential of a charged defect's images, as Kumagai and Oba's point charges (Phys. Rev. B 89, 195205) in the crystal's calculated static permittivity. Bader charges are from critic2, with the smooth valence density summed in the whole density's basins, so they can differ from all-electron ones. The warm-ups start from neutral atoms' density, which in a charged cell draws a harmless warning from VASP's mixer (BRMIX).", "definitions": "A positive shift is to a higher binding energy. It's that between two peaks of one sample, with one Fermi level, in the limit of few defects. A defect that moves the Fermi level also moves all the peaks together, which isn't counted. A charged defect's own potential is counted, with no screening by free carriers or by a nearby defect of the other sign. The initial-state part is from the Kohn–Sham core level in the ground state, and the screening part is the rest, which is negative where the electrons screen the hole better than at the reference. The final state is the one that an SCF with a closed shell reached, and there are no satellites, widths or intensities. Few atoms lie beside a dilute defect, so a shift doesn't show that its peak could be seen. A small v is a vacancy.", "lab_check": "This method missed its lab check, whose mark was a mean miss of 25%. On 36 shifts of a host's atom with one or two known bonds changed, r²SCAN's mean miss was 0.63 eV, or 56% of the measured shifts' mean size (59% in HSE06 and 52% in PBEsol). Of the 34 that were measured at 0.3 eV or more, it gave 33 the right sign and 1 almost no shift, but it gave the smaller shift of Si–H in silicon the wrong sign. All are lines of O, C, Si, Ge or As, so no metal's line was checked, and none was measured at a lone defect in a bulk crystal. They are of the same bond at a surface, at an interface or in a film, where its strain, screening and charge differ. Our shift was too large in 13 of the 14 where our defect was charged (mostly O–H), and too small in 15 of the 22 where it was neutral. On 6 shifts between two forms of a guest, mostly in heavily doped or implanted samples, r²SCAN's mean miss was 2.55 eV (89%), with every sign right. Most of that miss is from two shifts in SiO₂ between forms of opposite charge, which it made about 2.5 times too large.", "known_error": "In our tests in r²SCAN, a cell about twice as large moved 35 shifts at 16 charged defects by a mean 0.02 eV (1.5% of their mean size) and at most 0.08, and 12 shifts at 6 neutral ones by a mean 0.04 eV (6%) and at most 0.15, at a deep defect in silicon. A cutoff of 600 eV with harder PAW files for the light elements moved 20 shifts by a mean 0.01 eV (0.7%). Like atoms' core levels in the perfect cells differ by up to 0.04 eV, and mostly by under 0.01, so a shift of under 0.1 eV means little. Searching 61 defects again, with three times the random moves, found a lower state at 7 of their 183 stable charges (4%).", "lines": [{"line": "O 1s", "atom": "O1", "which": "part of the defect itself, on no site of O's own or sharing one", "neighbours_in_r²SCAN": "2 O at 1.47 to 1.48 Å and 3 Y at 2.32 to 2.85 Å", "Bader_charge_in_r²SCAN_e": -0.25, "against": "the line of O in the perfect crystal", "no_value": {"r²SCAN": "With the core hole, the far atoms feel about half of the usual charge or less, by a rough test of ours. So unless a filled defect level is only polarised, the valence band may have given the defect much of an electron, leaving a hole spread over the cell, whose energy this cell can't give."}}, {"line": "Y 3d", "atom": "Y5", "which": "the Y whose bonds the defect changes most, or one of several such, which is on or near a site of its own, 2.5 Å from the nearest part of the defect", "neighbours_in_r²SCAN": "7 O at 2.15 to 2.72 Å", "Bader_charge_in_r²SCAN_e": 2.2, "against": "the line of Y on the same kind of site in the perfect crystal", "shift_eV": {"r²SCAN": 0.78, "HSE06": 0.81, "PBEsol": 0.74}, "shift_from_the_mean_line_of_all_its_sites_eV": {"r²SCAN": 0.86, "HSE06": 0.9, "PBEsol": 0.82}, "agreement_between_methods": "The three methods agree on the sign. They span 0.07 eV, or 9% of their mean size.", "parts_in_r²SCAN_eV": {"initial_state": 0.81, "screening": -0.03}, "alignment_and_images_included_in_r²SCAN_eV": 0.49, "reference_sites_in_r²SCAN": [{"is_this_atom's": true, "share": 0.25, "neighbours": "6 O at 2.28 Å", "Bader_charge_e": 2.21, "shift_from_the_mean_eV": 0.08}, {"share": 0.75, "neighbours": "6 O at 2.25 to 2.33 Å", "Bader_charge_e": 2.2, "shift_from_the_mean_eV": -0.03}]}], "structure_in_r²SCAN": {"shape": "One O lies between the sites, with 2 O at 1.47 to 1.48 Å and 3 Y at 2.32 to 2.85 Å.", "largest_force_eV_per_Å": 0.03, "triplet_above_the_closed_shell_at_this_structure_and_k_point_eV": 2.63, "nearest_and_most_shifted_atoms": {"columns": "atom, x, y and z (Å from the defect's middle), Bader charge (e), and initial-state shift (eV; O 1s and Y 3d) from its own site in the perfect crystal, or for one of the defect's own atoms from its reference", "rows": ["O1 0.000 0.000 0.000 -0.25 +6.87", "O2 -0.361 -1.423 -0.095 -0.72 +4.33", "O3 1.435 0.211 -0.272 -0.72 +4.26", "Y4 0.371 -0.595 -2.207 +2.17 +0.75", "Y5 0.293 2.137 1.275 +2.20 +0.81", "O6 -1.198 0.715 2.310 -1.45 +0.42", "Y7 -2.395 -0.871 1.279 +2.20 +0.75", "O8 -1.024 1.045 -2.744 -1.46 +0.50", "O9 -1.012 3.069 -0.312 -1.46 +0.48", "O10 1.732 0.989 2.598 -1.47 +0.57", "Y11 3.129 -0.337 1.285 +2.20 +0.58", "O12 1.859 -1.887 2.245 -1.45 +0.54", "O13 -3.452 0.695 0.122 -1.46 +0.46", "O14 -1.031 -2.184 2.618 -1.47 +0.53", "Y15 0.343 -0.588 3.501 +2.20 +0.52", "Y16 0.419 -3.313 1.260 +2.20 +0.63", "Y17 2.698 2.105 -1.565 +2.19 +0.77", "O18 -1.158 -1.886 -3.114 -1.46 +0.79"]}, "primitive_cell_Å": ["5.3045 5.3045 5.3045", "5.3045 -5.3045 -5.3045", "-5.3045 5.3045 -5.3045"], "supercell_matrix": [[-1, 1, 0], [0, -1, 1], [1, 2, 1]], "nearest_image_Å": 15}, "run_times": ["r²SCAN relaxation in VASP, with core levels and a triplet's single point (161 atoms): 2,521 s on 16 vCPUs (Intel Xeon).", "r²SCAN relaxation of the perfect cell in VASP, with core levels and Bader charges (160 atoms): 566 s on 16 vCPUs (AMD EPYC).", "r²SCAN single point in VASP, and its Bader charges in critic2, 2 runs (160 to 161 atoms): 410 to 779 s each on 16 vCPUs (AMD EPYC, Intel Xeon).", "r²SCAN single points without a core hole and with each, in VASP, from a semilocal warm-up, 3 runs (160 to 161 atoms): 897 to 3,636 s each on 16 vCPUs (AMD EPYC, Intel Xeon).", "HSE06 single point without a core hole, in VASP, from a semilocal warm-up, 2 runs (160 to 161 atoms): 2,425 to 3,844 s each on 16 vCPUs (AMD EPYC).", "HSE06 single point with a core hole, in VASP, from a semilocal warm-up, 3 runs (160 to 161 atoms): 3,004 to 3,443 s each on 16 vCPUs (Intel Xeon).", "PBEsol single points without a core hole and with each, in VASP, from a semilocal warm-up, 2 runs (160 to 161 atoms): 553 to 1,552 s each on 16 vCPUs (AMD EPYC).", "PBEsol single point without a core hole, in VASP, from a semilocal warm-up (160 atoms): 256 s on 16 vCPUs (AMD EPYC)."]}